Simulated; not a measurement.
{"formula": "La", "space_group": "Fm-3m", "property": "surface energy and work function", "of": {"face": "(1 1 1)", "termination": "La, with La at 3.05 Å beneath it as cut"}, "method": {"name": "r²SCAN on a slab", "program": "dft", "known_error": "In our r²SCAN tests, work functions were 0.2 eV too low on average and up to 0.7 (37 faces of 16 crystals), and five elements' mean surface energies within 21% of measurement; compounds' are untested."}, "notes": ["The surface stress is rough: in our test on one face of a metal, it went from 0.8 to 1.9 N/m with the mesh and the thickness.", "The cut breaks 24.8 La–La (3.74 Å) bonds per nm², for the two new faces together.", "The slab is bare and stoichiometric. A learned potential (PET-OMat) chose its cut and starting positions, from which r²SCAN relaxed it. A reconstruction may have been missed, and no other thickness was tried.", "The remaining notes are on the crystal's structure and ground state.", "A real form can lie above another if it is made at high pressure or temperature. DFT can also misrank two forms, as r²SCAN puts rutile above anatase, and hcp Co above bcc."], "structure": {"cell": {"a": 5.286}, "sites": [["La", "4a", 0, 0, 0]], "relaxed_in": "r²SCAN", "starting_structure": "a measured one from the Crystallography Open Database", "slab": {"atoms": 5, "thickness_A": 15.3, "surface_cell": {"a": 3.74, "b": 3.74, "gamma": 120.0}}}, "values": {"surface_energy_J_per_m2": 0.73, "work_function_eV": 3.23, "tensile_surface_stress_averaged_over_directions_N_per_m": 0.6, "outer_atoms_move_out_from_slab_middle_A": {"La": -0.12}}, "measured": ["Measured on La (phase not stated): work function 3.3 eV (thermionic).", "Measured on La (α, hexagonal, P63/mmc): work function 3.5 eV.", "Measured on La (P63/mmc): work function 3.3 eV (thermal work function)."], "ground_state": {"method": "r²SCAN", "program": "dft", "energy_above_hull_meV_per_atom": 12, "magnetic_order": "none"}, "notes_on_the_results": {"notes": ["The remaining notes are on the crystal's structure and ground state.", "Another structure of this formula, a measured one (COD 9008525) in space group P6_3/mmc, lies 11 meV per atom below the crystal."]}, "run_times": {"this_property": ["The learned potential PET-OMat, first guess at the structure, which DFT may not use (1 atom): 7 s on 4 vCPUs (Intel Xeon).", "The learned potential PET-OMat, screening and relaxations of candidate slabs, 3 runs (at most 112 atoms): from 14 s (1 face) to 30 s (7 faces) on 16 vCPUs (AMD EPYC), summing to 61 s.", "r²SCAN relaxation in a fixed cell, 2 runs (100 k-points, cell with vacuum): 12 s (5 atoms, 3 steps) and 26 s (6 atoms, 5 steps) on 4 vCPUs (AMD EPYC).", "r²SCAN relaxation in a fixed cell, 2 runs (16 atoms, 40 k-points, cell with vacuum): 53 s (6 steps) and 2.1 min (7 steps) on 16 vCPUs (AMD EPYC).", "r²SCAN single point, 4 runs: from 11 s (5 atoms, 225 k-points, cell with vacuum) to 25 s (6 atoms, 225 k-points, cell with vacuum) on 4 vCPUs (AMD EPYC), summing to 66 s.", "r²SCAN single point, 3 runs: from 20 s (2 atoms, 3,150 k-points) to 98 s (16 atoms, 90 k-points, cell with vacuum) on 16 vCPUs (AMD EPYC), summing to 2.6 min.", "Together these used 1.9 vCPU-hours.", "These runs were for 4 cuts of its faces together."]}}